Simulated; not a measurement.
{"formula": "Sr2InAlTe5", "space_group": "Cmc2_1", "property": "band gap", "method": {"name": "HSE06, without phonons or spin–orbit coupling, but for the values that name the coupling", "program": "dft", "known_error": "In our tests on 150 semiconductors to which it gave 1 to 4 eV, HSE06 missed the measured gap by 0.3 eV on average, and was up to about 1 eV too narrow in ionic ones."}, "notes": ["HSE06's band edges were sought on its k-mesh, at points where the ground state's bands lie at or near their edges, and where its own levels pointed to a narrower gap. So a place that symmetry doesn't fix is usually taken from those bands, and is only rough.", "The change that spin–orbit coupling makes to the gap is from HSE06 made self-consistent with it.", "In our tests on 16 gaps under 4 eV, HSE06 with the coupling was 0.2 eV narrower than measured on average, and it can be 1 eV narrower in an ionic crystal.", "Coordinates of k are in the reciprocal axes of the conventional cell."], "values": {"band_gap_eV": 1.26, "gap_type": "indirect", "valence_top_at": "Γ", "conduction_bottom_at": "near k = (0.38, 0.11, 0)", "least_direct_gap_eV": 1.41, "least_direct_gap_at": "Γ", "band_gap_with_spin_orbit_eV": 1.05, "least_direct_gap_with_spin_orbit_eV": 1.21}, "structure": {"cell": {"a": 4.3, "b": 20.609, "c": 13.324}, "sites": [["Sr", "4a", 0, 0.1119, 0], ["Sr", "4a", 0, 0.1174, 0.3791], ["In", "4a", 0, 0.2274, 0.6523], ["Al", "4a", 0, 0.4336, 0.23], ["Te", "4a", 0, 0.044, 0.6198], ["Te", "4a", 0, 0.28, 1.0017], ["Te", "4a", 0, 0.3132, 0.2994], ["Te", "4a", 0, 0.3616, 0.6863], ["Te", "4a", 0, 0.4946, 0.3986]], "relaxed_in": "r²SCAN+rVV10", "starting_structure": "a calculated one from the Alexandria database"}, "ground_state": {"method": "r²SCAN+rVV10", "program": "dft", "energy_above_hull_meV_per_atom": 42, "band_gap_eV": 0.92, "band_gap_with_spin_orbit_eV": 0.73, "magnetic_order": "none"}, "run_times": {"this_property": ["HSE06 single point with band energies (18 atoms, 24 k-points, bands at 6 k-points): 70 s on 32 vCPUs (Intel Xeon).", "HSE06 single point with band energies (18 atoms, 10 k-points, bands at 2 k-points): 37 s on 16 vCPUs (Intel Xeon).", "HSE06+SOC single point with band energies (18 atoms, 10 k-points, bands at 2 k-points): 2.9 min on 32 vCPUs (Intel Xeon).", "Together these used 2.3 vCPU-hours."]}}